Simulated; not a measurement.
{"formula": "AgGaGe2Se6", "space_group": "Cc", "property": "band gap under pressure", "method": {"name": "r²SCAN+rVV10, from cells of slightly less and more volume with the shape and atoms relaxed, at 0 K", "program": "dft", "known_error": "In our tests of r²SCAN on nine mostly stiff crystals without moments, the gap's dE/d ln V was on average 1.0 eV from the measured one and its dE/dP 7 meV per GPa, though a soft crystal's error per GPa can be many times that."}, "notes": ["The remaining notes are on the crystal's structure and ground state.", "r²SCAN+rVV10 puts Cu's and Ag's filled d levels too high, so such a compound's gap is typically 0.6 to 1.1 eV too narrow, and can close."], "caution": "Some of these results are doubtful; see the notes after them.", "values": {"gap_slope_with_pressure_meV_per_GPa": -25.4, "gap_slope_with_log_volume_eV": 0.72, "least_direct_gap_slope_with_log_volume_eV": 0.71, "hydrostatic_bulk_modulus_GPa": 28.3}, "structure": {"cell": {"a": 7.082, "b": 12.44, "c": 12.41, "beta": 105.43}, "sites": [["Ag", "4a", 0, 0.2055, 0], ["Ga", "4a", 0.0618, 0.124, 0.5853], ["Ge", "4a", 0.2207, 0.0035, 0.8574], ["Ge", "4a", 0.4325, 0.2552, 0.8046], ["Se", "4a", 0.0198, 0.4276, 0.3353], ["Se", "4a", 0.2361, 0.0324, 0.0468], ["Se", "4a", 0.24, 0.2927, 0.6218], ["Se", "4a", 0.2572, 0.1819, 0.3164], ["Se", "4a", 0.2788, 0.3369, 0.932], ["Se", "4a", 0.4339, 0.4259, 0.2388]], "relaxed_in": "r²SCAN+rVV10", "starting_structure": "a calculated one from the Materials Project"}, "ground_state": {"method": "r²SCAN+rVV10", "program": "dft", "energy_above_hull_meV_per_atom": 18, "band_gap_eV": 1.49, "magnetic_order": "none"}, "notes_on_the_results": {"notes": ["With 2% less and more volume (steps of 0.02 in ln V), and the shape and atoms relaxed, the pressure changes by +0.60 and −0.53 GPa, which is a bulk modulus of 28.3 GPa. Each 1% of volume changes a by 0.46%, b by 0.21% and c by 0.36%, and the angles too.", "The r²SCAN+rVV10 gap changes by −12 meV when squeezed and by +17 meV when stretched, so dE/d ln V is 0.72 eV and dE/dP is −25.4 meV per GPa.", "The least direct gap changes by −12 meV when squeezed and by +16 meV when stretched, so its dE/d ln V is 0.71 eV and its dE/dP is −25.2 meV per GPa.", "A slope of under 1 eV in the volume is within the method's error, so even its sign is unsure."]}, "run_times": {"this_property": ["r²SCAN+rVV10 relaxation in a fixed cell, 9 runs (20 atoms, 75 k-points): from 48 s (4 steps) to 2.7 min (6 steps) on 16 vCPUs, summing to 13 min.", "r²SCAN+rVV10 single point with band energies, 3 runs (20 atoms, 24 k-points): from 21 s (bands at 44 k-points) to 50 s (bands at 53 k-points) on 16 vCPUs, summing to 1.8 min.", "Together these used 4.0 vCPU-hours."]}}